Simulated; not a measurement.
{"formula": "MgSc2Hf3N6", "space_group": "C2/m", "property": "optical response and colour of a metal", "method": {"name": "r²SCAN", "program": "dft", "known_error": "In our tests on 21 metals, its reflectance near 633 nm missed the measured one by 4 percentage points in the median, but by 19 to 28 in copper, TiN and AuAl₂, and in an earlier test by 38 in VN."}, "notes": ["The spectrum is that of independent particles, without local fields or spin–orbit coupling. The free electrons' damping isn't calculated, but taken as 0.1 eV. The transitions between bands are smeared by 0.1 eV, and their lifetimes, which would smooth peaks and dips, are left out.", "A reflectance is a flat surface's at normal incidence, and the colour is that of its mirror reflection in daylight. They and ε are means over polarisations. The film is free-standing and has that mean ε, and the sunlight is AM1.5G. The sphere is far smaller than the wavelength, and a value for a range is a mean over photon energy. The dip is the lowest clear local minimum from 390 to 750 nm, and its place is only rough.", "The lowest plasmon is taken as the first energy at which ε₁ rises through zero with an ε₂ under 2, or under 5 if that zero is sharp. The strongest peak of energy loss can lie far higher."], "structure": {"cell": {"a": 13.857, "b": 3.18, "c": 6.359, "beta": 103.22}, "sites": [["Mg", "2a", 0, 0, 0], ["Sc", "4i", 0.3341, 0, 0.6682], ["Hf", "2c", 0, 0, 0.5], ["Hf", "4i", 0.3349, 0, 0.1659], ["N", "4i", 0.1652, 0, 0.5862], ["N", "4i", 0.168, 0, 0.08], ["N", "4i", 0.4985, 0, 0.2543]], "relaxed_in": "r²SCAN", "starting_structure": "a calculated one from the Alexandria database"}, "values": {"unscreened_plasma_energy_of_free_electrons_eV": 5.36, "least_unscreened_plasma_energy_over_polarisations_eV": 5.12, "polarisation_of_plasmon_and_onset": "none, as they are those of the mean ε", "lowest_plasmon_eV": 2.13, "interband_onset_eV": null, "width_of_clear_window_above_plasmon_eV": 0.94, "reflectance_percent": {"450 nm": 12, "550 nm": 3, "633 nm": 59, "650 nm": 66}, "permittivity_at_633_nm": {"ε1": -1.5, "ε2": 0.93}, "dip_in_reflectance": {"wavelength_nm": 540, "reflectance_percent": 2}, "interband_ε2": {"0.5 eV": 4.5, "0.75 eV": 12, "1 eV": 3.6, "1.25 eV": 2.4, "1.5 eV": 1.3, "2 eV": 0.52, "3 eV": 0.67, "5 eV": 4.3}, "plasmonic_quality_−ε1/ε2_at_633_nm": 1.7, "colour_CIELAB": {"L*": 45, "a*": 60, "b*": 9, "C*": 61}, "sunlight_absorbed_by_an_opaque_piece_percent": 41, "daylight_through_a_10_nm_film_percent": 92, "width_of_hyperbolic_range_eV": 0.0, "absorption_of_a_small_sphere_in_water_um2_per_um3": {"400 to 700 nm": 21, "700 to 1350 nm": 21}, "mean_interband_ε2_from_800_to_2500_nm": 5.7}, "ground_state": {"method": "r²SCAN", "program": "dft", "energy_above_hull_meV_per_atom": 12, "magnetic_order": "none"}, "notes_on_the_results": {"notes": ["The free electrons' plasma energy is 5.36 eV (5.6 along b, 5.3 at 20° from a and 5.1 at 33° from c). With the transitions between bands, the lowest plasmon lies at 2.13 eV, where the mean ε₁ rises through zero and ε₂, with the free electrons' part, is 0.75.", "Up to 8 eV, the mean ε₂ of the transitions between bands has a local peak of 17 at 0.7 eV. It is already over 1 at 0.3 eV, the lowest energy that is looked at, so no onset is given. But it falls under 1 higher up. Counting only energies below 5 eV, it stays there longest from 1.64 eV, and that stretch ends at 3.07 eV. It stays under 1 from the plasmon up to 3.07 eV, which is a clear window of 0.94 eV.", "At 633 nm, by axis, ε is −1.8 + 1.2i perpendicular to the ab plane, −1.7 + 0.76i along b and −1.2 + 0.88i along a. Depending on the polarisation, the reflectance runs from 53 to 66%, a contrast of 14 points by the unrounded values.", "Between 0.5 and 5 eV, a small sphere of it in water absorbs with its most prominent peak at 1.80 eV, where its cross-section for each volume is 152 μm² per μm³ and ε is −3.5 + 0.96i for the polarisation that absorbs most. The sphere's plasmon needs ε₁ near −3.5 and a small ε₂.", "From 2.09 eV to 2.16 eV, ε₁ is negative for one polarisation and positive for another. But to count as hyperbolic it has to be larger in size than ε₂ in both, and no such range is 0.05 eV wide. Within that stretch it comes nearest at 2.12 eV, where ε is −0.34 + 0.92i at 6° from c and 0.30 + 0.72i nearly perpendicular to the bc plane."]}, "run_times": {"this_property": ["r²SCAN single point with independent-particle optics (12 atoms, 450 k-points, 141 bands, k·p interpolation between the k-points): 74 s on 16 vCPUs (AMD EPYC)."]}}